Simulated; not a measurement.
{"film": "RuAl", "face": "RuAl(110)", "precursor": "Ru(acac)2(CO)2", "co_reactants": ["AlH(CH3)2"], "abbreviations": {"Hacac": "acetylacetone (enol), C5H8O2", "acac": "acetylacetonate, C5H7O2"}, "about": "A calculated cycle of thermal atomic layer deposition (ALD), in growth on one face of the film itself, so it says nothing of nucleation on another material. Its values are calculated, and use a measurement only where they say so. The precursor and the process may never have been tried, and volatility wasn't calculated. * marks an adsorbed species, (g) a gas and (s) a solid. Formulas show which atoms are joined, and no multiple bonds.", "caveat": "In rev-vdW-DF2's tests of this slab with Cl, CO and an adatom, a finer k-mesh than the energies' moved an energy of adsorption by up to 0.007 eV (0.4%), a wider cell (where the site was the same) by 0.01 eV (0.6%), and more held layers by 0.05 eV (2.7%), where the percentages are of those energies' mean size. The clean slab has no moment in rev-vdW-DF2, but r²SCAN+rVV10 has a magnetic state that is 1 meV an atom lower, which isn't used.", "series": ["Thermal ALD on RuAl(110) with AlH(CH3)2, in which the metal's precursor changes", "Thermal ALD on RuAl(110) from Ru(acac)2(CO)2, in which the co-reactant changes", "Thermal ALD from Ru(acac)2(CO)2 and AlH(CH3)2, in which the film or its face changes"], "conditions": "Ru(acac)2(CO)2 at 10 Pa for 2 s, then AlH(CH3)2 at 100 Pa for 10 s, each followed by 5 s in vacuum. Single AlH(CH3)2 units are in equilibrium with larger molecules, which are taken to land as such units with no barrier.", "method": {"slab": "The slab was cut from the crystal at rev-vdW-DF2's lattice (a = 2.993 Å), and is 6.3 Å thick, with its lowest 50% of atoms held and Al and Ru outermost. In rev-vdW-DF2 its surface energy is 42% above that of the lowest face that was tried, (100), at chemical potentials midway between those of the film's equilibria with its two neighbouring solids.", "dft": "Plane-wave PAW DFT in our DFT code. Each adsorbed fragment and each step was calculated alone on a slab about 11 to 14 Å wide. Learned potentials proposed poses and paths, and rev-vdW-DF2 gave the structures and the adsorbates' harmonic vibrations. r²SCAN+rVV10, optB88-vdW and RPBE are single points on those. optB88-vdW is close kin to rev-vdW-DF2, so their agreement shows little. RPBE has no dispersion, and can leave a molecule unbound on those structures, which acts as a false barrier to its landing, so its kinetics means little for bulky precursors. r²SCAN+rVV10 would make this slab a magnet, so for states with a moment it ran without spin, and rev-vdW-DF2's change with spin was added. ", "network": "The steps were listed by rule: the loss of each ligand, the scissions of small fragments, chosen transfers of H and of ligands, and the ways to volatile products. A step outside that list may be faster. A metal complex or silane that any of our cycles doses is taken only in the pose in which it lands, even where a step makes it on the face. Some have a form that is lower by 0.2 to about 2 eV, so such a step can be far too slow. A larger ligand breaks down only by the one or two routes that a rough search with the learned potential PET-MAD found easiest, and takes H in one order. That choice matters: for one Ru precursor, adding other cycles' carbon fragments cut the growth 7 to 600 times, and the precursor's own deposition thousands of times. The co-reactant by itself runs on all this cycle's steps, which depend on the precursor's ligands, so its own deposit, and whether growth counts as self-limited, can differ greatly between cycles on one face.", "rates": "Harmonic transition-state theory, on the adsorbates' own modes less a saddle's lowest, with those under 50 cm⁻¹ raised to that, and ideal gases with their full entropy. There's no tunnelling, and equivalent paths count once. Diffusion and a molecule's landing in its adsorbed state are assumed to have no barrier. An atom joins or leaves a solid, with no barrier, as a bare adatom. On a flat face a lone one usually lies well above the solid, so the last ligand may leave more easily at a real step or island. A metal atom can also do so with one of the face's O, as at a kink, and in a further run with one halogen. Either can give etching, which may or may not be real. Where DFT's layers of a compound film's own elements, or of Al or Zn, gather into islands, atoms also pass straight between those and the solids, which can speed etching as well as growth, though a step's values are a lone adatom's. Other atoms first have to leave theirs.", "simulation": "Our own mean-field rate equations, with 15 sites a nm² and nothing fitted to measurements, ran from the clean face for up to 100 cycles. Residues can go on building up for thousands, so even a growth that isn't marked as still changing may later fall, or stop. By-products never return, one with a metal, Si or B but no C or H leaves no faster than its vapour pressure in that functional allows (where it isn't also a reactant, and the calculated solids and 100 Pa of O2 can make it up; RPBE's is often many powers of ten above the others', and can give false etching), and the face keeps its structure. In a cycle, residues stay on top and block the face, and a solid that their chemical potentials favour is only noted. The precursor was also run by itself, on the steps that all its cycles on this face share, and once more with its metal's carbides, nitrides, oxides and phosphides free to grow and one atomic layer of the film within reach. Any carbon of its own can also become graphite, with no barrier, in a third such run, and in no other. In those three its own O, and its N except on a nitride, are crowded as its other fragments are. No other solid has a surface of its own, so the model can miss the growth of an oxide that ends a real window. The cycles ended sooner only where they repeated exactly, or were very slow to integrate. Any others are marked as still changing if their deposit varied by over 5% plus 0.005 atoms a nm² in the last 30, unless they swing. A swing's mean can depend on the time steps. The metal and each calculated compound of the film's two elements can grow, with no barrier to nucleation or to mixing, though a bare metal atom reaches a compound only through its pure solid, and one atomic layer of the earlier film can react in each cycle, or in the whole of a reactant's run by itself. Many windows rest on that depth. Bare foreign adatoms that are under 1e-20 a site name no solid, unless the face also holds islands of them, or bare carbon chains.", "crowding": "A fragment's binding weakens as in DFT's layers of it, or of one with the same two or more atoms other than H, and steeply beyond the densest, which a small cell can make too sharp for a large ligand. Any other, and NH3, is raised by the layer's spreading pressure times its van der Waals footprint, and if it's volatile by at most its binding. Any attraction in DFT's layers is left out, unless single atoms gather into islands. A gas with a calculated vapour pressure counts as volatile above 1e-4 Pa, a sharp switch that can itself start or stop the growth. Only this cycle's own layers lend their curves, so another cycle on this face may crowd the same fragment differently. A molecule that may lie on top of the layer takes almost no room, so one that evaporates slowly can pile up past a layer. A metal complex's saddle is raised as its reactants are, and any other by the mean of its two sides. There are no hydrogen bonds between unlike species, so NH3 and H2O are hindered too much. In 5678 of our rev-vdW-DF2 calculations of a fragment or a saddle in a layer of another, made after this rule was chosen, the mean rise was 0.52 eV, and 0.80 eV by this rule, whose mean error was 0.50 eV (77% of the rises' mean size). 40% of those layers were of O, CO, Cl or F, and 75% on pure metals. A full layer can jam, since a step's products need their whole size in it, which can give a false lack of growth. Growth can be very sensitive to those sizes: making one residue 7% smaller cut one cycle's a hundredfold, and giving fragments that differ only in H their own sizes, in place of one, moved some onsets by over 200 K, in several functionals alike. The model also assumes that H crowds only H, that bare metal atoms crowd only each other, that a co-reactant's own O, N, halogen, Si, B, Al or Zn species crowd only each other (but for O beside a halide or oxide precursor), and that all the rest crowd each other. In DFT's layers those groups do crowd each other. The assumption stands in for a real layer's defects and for reactions on top of it, so the groups' amounts can add up to more than a real face holds. One further run has a single group. Where a layer was calculated in two cells, and its lone fragment binds more strongly in the wider one than in the narrower, that gain is left out, as is any smaller repulsion."}, "checks_against_measurements": ["This model missed our pass mark against published processes (70% of each outcome right, and temperatures within 50 K, better than guessing their median and 75% in order). So did an earlier version, whose cases guided its changes. It ran at its own doses, on flat faces, and is fitted to no case, but wasn't built blind to any. Growth counted, self-limited or not, at any temperature that the paper tried, unless one foreign solid stayed favoured. The figures are rev-vdW-DF2's. Its new cases are too few for a pass. Of 6 processes that grew the metal, it grew it in 3, but all of those are just old cases with one more dose. In 6 that grew an oxide or a nitride, it grew no metal, but nothing else either. For 7 precursors, its temperatures of decomposition were a mean 219 K from the published ones (42% of the absolute temperature; +162 K with its sign), or 120 K (23%; +40 K) if their carbon can become graphite, against 85 K for guessing their median. Many of the published ones are only upper bounds, and one is disputed. On the old cases, which are no test of the changes, it grew the metal in 19 of the 24 that did (RPBE in 4, and rev-vdW-DF2 in 2 if every adsorbate crowds every other), and wrongly in 3 of the 11 that didn't. It was off by 78 K (16%; +58 K) in 18 lowest reported temperatures of growth, against 47 K for guessing, and by 267 K (50%; +255 K) in 8 of decomposition, or 126 K (24%; +37 K) with graphite, against 86 K. Temperatures outside 50 to 650 °C count as those ends, and without graphite 9 of the 15 precursors didn't decompose below 650 °C. Most of the processes that grew the metal burn the ligands of Ru, Rh or Ir, and none confirms the model's growth from a chloride, or of a silicide or an aluminide.", "The model also missed our pass mark on published processes for Co, Cu, Ni, Pt, W and four nitrides, with no silicide or aluminide among them. They were listed beforehand, but the model was then changed after runs on closely related cycles, and a few weren't calculated. In rev-vdW-DF2 it grew the metal in 13 of 15 that did (7 if every adsorbate crowds every other, and 4 in RPBE), though two of those were only a Cu precursor's own decomposition. The count stayed at 13 until more of nitrogen's steps were added, which made it 14, but that came after these results had been seen, so the gain is no test. It grew the metal in just 2 of 12 more that had been set aside as poorer tests. It grew a conducting nitride in 2 of 10 that did, and only from 450 °C. Of 28 that gave an oxide, another nitride or nothing, it wrongly grew the conductor in 11 (4 with that crowding), and nothing in 14. With O₂ or O₃ as the only co-reactant, all 12 processes of Co, Cu, Ni and W really gave oxides, but it gave the metal in 7. It was off by a mean 122 K (23% of the absolute temperature; +89 K with its sign) in 11 lowest reported temperatures of growth, most of all on the nitrides, against 79 K for guessing their median. In 11 temperatures of decomposition, many only bounds and none on Cu or Ni, it was off by 264 K (51%; +264 K), or 135 K (26%; +84 K) with graphite, against 66 K. Those figures count as 650 °C the 2 that didn't grow below that, and the 7 that didn't decompose (1 with graphite).", "Against the tabulated enthalpies of 26 whole reactions of 12 precursors (halides, carbonyls and RuO₄), for each molecule of precursor, the mean absolute error was 1.57 eV (47% of the mean size) in rev-vdW-DF2, 1.59 (47%) in r²SCAN+rVV10, 1.94 (57%) in optB88-vdW and 1.76 (52%) in RPBE. Every one was too far uphill in every method, so the methods' spread doesn't show this error. VASP repeated three of them in all but RPBE, and was a further 0.05 to 0.36 eV uphill (2% to 13% of the error). In rev-vdW-DF2, 93 differences between them of over 0.3 eV (5.1 on average) were 15% off, and 95% had the right sign. So rev-vdW-DF2 missed our pass mark (0.5 eV and 15%). For 3 that burn two precursors' ligands, the mean absolute error was 5.53 eV (8.9% of the mean size) in rev-vdW-DF2, 4.46 (7.1%) in r²SCAN+rVV10, 5.67 (9.1%) in optB88-vdW and 4.88 (7.8%) in RPBE. So rev-vdW-DF2 missed our pass mark (the same).", "Against 15 barriers of small molecules on Ru, Rh, Ir and NiAl, derived from measurements (three are those of functionals that match molecular beams, one of them RPBE), the mean absolute error was 0.41 eV (46% of the mean size) in rev-vdW-DF2, 0.50 (55%) in r²SCAN+rVV10, 0.35 (39%) in optB88-vdW and 0.16 (18%) in RPBE. On average rev-vdW-DF2 put the 7 from the gas 0.56 eV (77%) too low, the 5 splittings on the surface 0.29 eV (31%) too low and the 3 recombinations 0.28 eV (22%) too high. In rev-vdW-DF2, 29 differences between them of over 0.2 eV (0.87 on average) were 58% off, and 86% had the right sign. So rev-vdW-DF2 missed our pass mark (0.2 eV and 25%, with differences under 50% off and 85% right in sign). RPBE met it. Trends between faces are barely tested. No measured case had a halogen, a precursor or a large ligand, or was on Mo or a silicide.", "Against 9 binding energies of H, O and small molecules on Ru, Rh and Ir, derived from measurements, the mean absolute error was 0.33 eV (29% of the mean size) in rev-vdW-DF2, 0.49 (43%) in r²SCAN+rVV10, 0.33 (29%) in optB88-vdW and 0.29 (25%) in RPBE. In rev-vdW-DF2, all of them were too strong. RPBE's error is mostly that of NH₃ and two alkanes, which it binds too weakly or not at all. In rev-vdW-DF2, 7 differences between them of over 0.2 eV (0.61 on average) were 25% off, and 100% had the right sign. So rev-vdW-DF2 missed our pass mark (0.2 eV and 25%, with differences under 50% off and 85% right in sign). Trends between faces are barely tested. No measured case had a halogen, a precursor or a large ligand, or was on Mo or a compound."], "this_network": {"fragments": 115, "steps": {"with a saddle": 150, "with no saddle on their lowest proposed path": 4, "with an estimated top": 3, "dropped, since a fragment of theirs falls apart by itself": 1}, "layers": 14}, "how_steps_are_given": "Each functional's list is the reaction energy and the barrier (electronic, in eV), and log10 of the rate constant per second at 200, 300 and 400 °C. All are for the bare face, and count from reactants that lie apart, so crowding changes them. A rate is the constant times each reactant's coverage, and a landing's is for one site at its dose's pressure. The bonds and the prefactor are rev-vdW-DF2's, and the prefactor goes with the electronic barrier at 300 °C. The lists of fastest steps rank only scissions, chosen transfers and desorption, and not additions or most other reverse steps, which may be faster.", "cycle": {"simulation": "rev-vdW-DF2's at 400 °C", "outcome": "the cycles deposit an excess of the co-reactant's metal, with solid C favoured; the co-reactant by itself, from the clean face, goes on depositing its own metal", "route": "A closed route for one unit of film, which doesn't run at any useful rate. It's pieced together from the commonest steps in any of that simulation's cycles, with a preference for taking up a co-reactant and for ordinary by-products.", "net": {"reaction": "Ru(acac)2(CO)2(g) + AlH(CH3)2(g) → RuAl(s) + 2 CHCCCH(g) + 6 CO(g) + 17/2 H2(g)", "electronic energy, and free energy at 200, 300 and 400 °C with each gas at 1 bar, in eV": {"rev-vdW-DF2": [16.76, 5.08, 3.09, 1.09], "r²SCAN+rVV10": [18.33, 6.65, 4.66, 2.66], "optB88-vdW": [16.52, 4.84, 2.85, 0.85], "RPBE": [14.79, 3.11, 1.12, -0.88]}, "agreement": "The functionals agree on the sign at 300 °C, where they differ by up to 3.54 eV, or 121% of its mean size.", "by_other_methods": {"about": "Enthalpy at 298 K, partly from measurement. The gases and the solid's free atoms are in each method, in Gaussians, with rev-vdW-DF2's vibrations. The atoms condense by their elements' measured enthalpies of sublimation (CRC Handbook, 2000), and a compound forms from its elements in rev-vdW-DF2. It has no spin–orbit coupling, whose lowering of a heavy atom would put deposition further downhill. No rate or simulation uses it. Against the tabulated enthalpies of 12 reductions of gaseous halides and oxides by H₂, the mean absolute error was 0.46 eV (20% of the mean size) in ωB97M-V, 0.55 (23%) in ωB97M(2) and 0.35 (15%) in CCSD(T). So ωB97M-V missed our pass mark (0.5 eV and 15%). On the 26 reactions by which the slabs' methods were checked, the mean absolute error was 0.72 eV (21% of the mean size) in ωB97M-V, 0.85 (25%) in ωB97M(2) and 0.32 (9.4%) in CCSD(T). On the 3 that burn ligands, the mean absolute error was 1.68 eV (2.7% of the mean size) in ωB97M-V, 1.68 (2.7%) in ωB97M(2) and 0.32 (2.1%) in CCSD(T) (on the 1 that gave a value). No scored case had Rh or Ir.", "enthalpy_at_25_°C_eV": {"CCSD(T)": 12.64, "ωB97M-V": 13.26, "ωB97M(2)": 13.55}}}, "doses": [{"dose": "Ru(acac)2(CO)2", "sum": "1/5 RuAl6(s) + Ru(acac)2(CO)2(g) → 6/5 RuAl(s) + 3/2 CCCC* + 6 CO(g) + 7 H2(g)", "steps": [{"step": "Ru(acac)2(CO)2(g) → Ru(acac)2(CO)2*", "rev-vdW-DF2": [-3.11, 0.0, 3.6, 3.6, 3.6], "r²SCAN+rVV10": [-3.69, 0.0, 3.6, 3.6, 3.6], "optB88-vdW": [-3.01, 0.0, 3.6, 3.6, 3.6], "RPBE": [0.2, 0.2, -6.9, -6.7, -6.5]}, {"step": "Ru(acac)2(CO)2* → Ru(CH3C(O)CHC(CH2)O)(acac)(CO)2* + H*", "rev-vdW-DF2": [-1.2, 0.06, 13.0, 13.1, 13.1], "r²SCAN+rVV10": [-1.36, 0.06, 13.0, 13.1, 13.1], "optB88-vdW": [-1.04, 0.09, 12.7, 12.8, 12.9], "RPBE": [-0.33, 0.11, 12.5, 12.6, 12.7], "bonds_at_the_saddle": "C–H 1.45 Å", "log10_prefactor": 13.6}, {"step": "Ru(CH3C(O)CHC(CH2)O)(acac)(CO)2* → Ru(acac)(CO)2* + CH3C(O)CHC(CH2)O*", "rev-vdW-DF2": [-0.6, 0.62, 8.2, 9.3, 10.2], "r²SCAN+rVV10": [-0.4, 0.71, 7.1, 8.5, 9.4], "optB88-vdW": [-0.58, 0.51, 9.3, 10.3, 11.0], "RPBE": [-1.09, 0.0, 13.0, 13.1, 13.1], "bonds_at_the_saddle": "Ru–O 2.67 Å", "log10_prefactor": 14.7}, {"step": "Ru(acac)(CO)2* → Ru(acac)(CO)* + CO*", "rev-vdW-DF2": [-0.36, 0.54, 6.6, 7.5, 8.2], "r²SCAN+rVV10": [-0.49, 0.24, 9.7, 10.1, 10.4], "optB88-vdW": [-0.29, 0.59, 6.1, 7.1, 7.8], "RPBE": [-0.17, 0.91, 2.6, 4.3, 5.4], "bonds_at_the_saddle": "Ru–O 2.69 Å", "log10_prefactor": 12.3}, {"step": "Ru(acac)(CO)* → Ru(acac)* + CO*", "rev-vdW-DF2": [-0.03, 0.52, 7.8, 8.9, 9.6], "r²SCAN+rVV10": [0.06, 0.59, 7.1, 8.2, 9.1], "optB88-vdW": [-0.08, 0.5, 8.0, 9.0, 9.7], "RPBE": [-0.27, 0.4, 9.1, 9.9, 10.5], "bonds_at_the_saddle": "Ru–C 2.95 Å", "log10_prefactor": 13.4}, {"step": "Ru(acac)* → Ru(CH3C(O)CHC(CH2)O)* + H*", "rev-vdW-DF2": [-0.5, 0.27, 11.1, 11.3, 11.5], "r²SCAN+rVV10": [-0.69, 0.17, 12.1, 12.1, 12.2], "optB88-vdW": [-0.34, 0.36, 10.1, 10.5, 10.8], "RPBE": [-0.29, 0.46, 9.0, 9.6, 10.0], "bonds_at_the_saddle": "C–H 1.44 Å", "log10_prefactor": 13.6}, {"step": "Ru(CH3C(O)CHC(CH2)O)* → Ru* + CH3C(O)CHC(CH2)O*", "rev-vdW-DF2": [0.28, 0.7, 5.6, 6.9, 7.9], "r²SCAN+rVV10": [0.34, 0.7, 5.5, 6.9, 7.8], "optB88-vdW": [0.21, 0.61, 6.5, 7.7, 8.5], "RPBE": [0.36, 0.79, 4.6, 6.1, 7.2], "bonds_at_the_saddle": "Ru–O 2.33 Å", "log10_prefactor": 13.1}, {"step": "CH3C(O)CHC(CH2)O* → CH2C(O)CHC(CH2)O* + H*", "times": "2", "rev-vdW-DF2": [-0.16, 0.41, 9.8, 10.3, 10.7], "r²SCAN+rVV10": [-0.25, 0.29, 11.1, 11.4, 11.6], "optB88-vdW": [-0.07, 0.53, 8.6, 9.3, 9.8], "RPBE": [0.04, 0.47, 9.2, 9.8, 10.2], "bonds_at_the_saddle": "C–H 1.42 Å", "log10_prefactor": 13.9}, {"step": "CH2C(O)CHC(CH2)O* → CH2C(O)CHC(CH)O* + H*", "times": "2", "rev-vdW-DF2": [-0.18, 0.29, 11.3, 11.6, 11.8], "r²SCAN+rVV10": [-0.35, 0.21, 12.2, 12.4, 12.5], "optB88-vdW": [-0.13, 0.35, 10.6, 11.1, 11.4], "RPBE": [-0.26, 0.22, 12.1, 12.3, 12.4], "bonds_at_the_saddle": "C–H 1.61 Å", "log10_prefactor": 14.2}, {"step": "CH2C(O)CHC(CH)O* → CH2CCHC(CH)O* + O*", "times": "2", "rev-vdW-DF2": [-0.4, 0.85, 4.6, 6.1, 7.1], "r²SCAN+rVV10": [-0.44, 0.8, 5.2, 6.5, 7.5], "optB88-vdW": [-0.42, 0.88, 4.3, 5.8, 6.9], "RPBE": [-0.23, 0.94, 3.6, 5.2, 6.4], "bonds_at_the_saddle": "C–O 1.91 Å", "log10_prefactor": 13.5}, {"step": "CH2CCHC(CH)O* → CH2CCHCO* + CH*", "times": "2", "rev-vdW-DF2": [-0.32, 0.49, 8.3, 9.2, 9.8], "r²SCAN+rVV10": [-0.53, 0.4, 9.3, 10.0, 10.5], "optB88-vdW": [-0.2, 0.56, 7.6, 8.6, 9.3], "RPBE": [-0.36, 0.5, 8.3, 9.1, 9.8], "bonds_at_the_saddle": "C–C 1.99 Å", "log10_prefactor": 13.5}, {"step": "CH2CCHCO* → CHCCHCO* + H*", "times": "2", "rev-vdW-DF2": [-0.62, 0.08, 13.0, 13.0, 13.1], "r²SCAN+rVV10": [-0.71, 0.07, 13.0, 13.1, 13.1], "optB88-vdW": [-0.58, 0.12, 12.5, 12.6, 12.7], "RPBE": [-0.58, 0.1, 12.7, 12.8, 12.9], "bonds_at_the_saddle": "C–H 1.47 Å", "log10_prefactor": 13.7}, {"step": "CHCCHCO* → CHCCH* + CO*", "times": "2", "rev-vdW-DF2": [-0.19, 0.71, 6.3, 7.6, 8.5], "r²SCAN+rVV10": [-0.2, 0.75, 5.9, 7.3, 8.2], "optB88-vdW": [-0.2, 0.71, 6.3, 7.6, 8.5], "RPBE": [-0.5, 0.47, 8.9, 9.7, 10.3], "bonds_at_the_saddle": "C–C 1.81 Å", "log10_prefactor": 13.9}, {"step": "CHCCH* → CHCC* + H*", "times": "2", "rev-vdW-DF2": [-0.28, 0.6, 8.1, 9.0, 9.7], "r²SCAN+rVV10": [-0.42, 0.56, 8.5, 9.4, 10.0], "optB88-vdW": [-0.26, 0.63, 7.8, 8.8, 9.5], "RPBE": [-0.22, 0.66, 7.4, 8.5, 9.3], "bonds_at_the_saddle": "C–H 1.53 Å", "log10_prefactor": 14.3}, {"step": "CHCC* → CCC* + H*", "times": "2", "rev-vdW-DF2": [0.17, 0.91, 4.9, 6.4, 7.4], "r²SCAN+rVV10": [0.06, 0.89, 5.1, 6.6, 7.6], "optB88-vdW": [0.23, 0.98, 4.1, 5.7, 6.9], "RPBE": [0.24, 0.98, 4.1, 5.8, 6.9], "bonds_at_the_saddle": "C–H 1.55 Å", "log10_prefactor": 14.4}, {"step": "CCC* → C2* + C*", "times": "1/2", "rev-vdW-DF2": [-0.3, 1.0, 2.8, 4.6, 5.9], "r²SCAN+rVV10": [-0.37, 1.02, 2.6, 4.4, 5.7], "optB88-vdW": [-0.32, 1.0, 2.7, 4.6, 5.9], "RPBE": [-0.2, 1.02, 2.6, 4.4, 5.7], "bonds_at_the_saddle": "C–C 1.98 Å", "log10_prefactor": 13.4}, {"step": "1/5 RuAl6(s) → 1/5 RuAl(s) + Al*", "reaction_energy_eV": {"rev-vdW-DF2": -0.69, "r²SCAN+rVV10": -0.67, "optB88-vdW": -0.72, "RPBE": -0.44}}, {"step": "C2* → 2 C*", "times": "1/2", "rev-vdW-DF2": [-0.73, 1.11, 1.5, 3.5, 4.9], "r²SCAN+rVV10": [-0.88, 1.13, 1.3, 3.4, 4.8], "optB88-vdW": [-0.63, 1.2, 0.5, 2.7, 4.2], "RPBE": [-0.8, 1.32, -0.7, 1.7, 3.4], "bonds_at_the_saddle": "C–C 1.94 Å", "log10_prefactor": 13.3}, {"step": "CH* → C* + H*", "times": "2", "rev-vdW-DF2": [-0.02, 0.95, 4.3, 5.9, 7.0], "r²SCAN+rVV10": [-0.11, 0.96, 4.2, 5.8, 6.9], "optB88-vdW": [0.02, 1.0, 3.8, 5.5, 6.6], "RPBE": [0.03, 1.01, 3.7, 5.4, 6.6], "bonds_at_the_saddle": "C–H 1.61 Å", "log10_prefactor": 14.3}, {"step": "CCC* + C* → CCCC*", "times": "3/2", "rev-vdW-DF2": [0.07, 1.35, -1.5, 1.0, 2.8], "r²SCAN+rVV10": [0.18, 1.47, -2.8, 0.0, 1.9], "optB88-vdW": [0.06, 1.36, -1.6, 0.9, 2.7], "RPBE": [0.12, 1.35, -1.5, 1.0, 2.8], "bonds_at_the_saddle": "C–C 1.96 Å", "log10_prefactor": 12.9}, {"step": "C* + O* → CO*", "times": "2", "rev-vdW-DF2": [0.01, 1.74, -5.5, -2.3, 0.0], "r²SCAN+rVV10": [0.24, 1.99, -8.2, -4.5, -1.9], "optB88-vdW": [-0.01, 1.74, -5.5, -2.3, 0.0], "RPBE": [-0.45, 1.68, -4.8, -1.7, 0.5], "bonds_at_the_saddle": "C–O 1.71 Å", "log10_prefactor": 13.0}, {"step": "CO* → CO(g)", "times": "6", "rev-vdW-DF2": [2.26, 2.26, -7.7, -3.7, -0.9], "r²SCAN+rVV10": [2.42, 2.42, -9.4, -5.1, -2.1], "optB88-vdW": [2.2, 2.2, -7.1, -3.2, -0.5], "RPBE": [1.9, 1.9, -3.9, -0.5, 1.8], "log10_prefactor": 16.2}, {"step": "2 H* → H2*", "times": "7", "rev-vdW-DF2": [0.52, 0.54, 7.8, 8.9, 9.7], "r²SCAN+rVV10": [0.66, 0.67, 6.3, 7.7, 8.7], "optB88-vdW": [0.5, 0.53, 8.0, 9.1, 9.9], "RPBE": [0.49, 0.51, 8.1, 9.2, 10.0], "bonds_at_the_saddle": "H–H 1.18 Å", "log10_prefactor": 13.7}, {"step": "H2* → H2(g)", "times": "7", "rev-vdW-DF2": [0.78, 0.78, 6.4, 7.8, 8.7], "r²SCAN+rVV10": [0.94, 0.94, 4.7, 6.4, 7.5], "optB88-vdW": [0.69, 0.69, 7.4, 8.6, 9.4], "RPBE": [0.56, 0.56, 8.7, 9.7, 10.4], "log10_prefactor": 14.7}, {"step": "Ru* → Ru(s)", "reaction_energy_eV": {"rev-vdW-DF2": -1.53, "r²SCAN+rVV10": -1.58, "optB88-vdW": -1.46, "RPBE": -1.42}}, {"step": "Ru(s) + Al* → RuAl(s)", "reaction_energy_eV": {"rev-vdW-DF2": -0.38, "r²SCAN+rVV10": -0.54, "optB88-vdW": -0.37, "RPBE": -0.63}}]}, {"dose": "AlH(CH3)2", "sum": "1/5 RuAl(s) + AlH(CH3)2(g) + 3/2 CCCC* → 1/5 RuAl6(s) + 2 CHCCCH(g) + 3/2 H2(g)", "steps": [{"step": "AlH(CH3)2(g) → AlH(CH3)2*", "rev-vdW-DF2": [-2.81, 0.0, 3.7, 4.8, 4.9], "r²SCAN+rVV10": [-3.19, 0.0, 2.7, 4.1, 4.8], "optB88-vdW": [-2.68, 0.0, 3.6, 4.7, 4.9], "RPBE": [-1.97, 0.0, 4.6, 5.0, 4.9]}, {"step": "AlH(CH3)2* → Al(CH3)2* + H*", "rev-vdW-DF2": [-0.1, 0.3, 11.8, 12.3, 12.6], "r²SCAN+rVV10": [-0.13, 0.41, 10.6, 11.3, 11.8], "optB88-vdW": [-0.07, 0.24, 12.3, 12.7, 13.0], "RPBE": [-0.05, 0.23, 12.5, 12.9, 13.1], "bonds_at_the_saddle": "Al–H 2.46 Å", "log10_prefactor": 14.9}, {"step": "Al(CH3)2* → Al(CH3)* + CH3*", "note": "Its lowest proposed path had no saddle. Any further barrier is the height of a pose on that path over the lowest one.", "rev-vdW-DF2": [-0.22, 0.0, 12.2, 12.2, 12.2], "r²SCAN+rVV10": [-0.26, 0.0, 12.2, 12.2, 12.2], "optB88-vdW": [-0.15, 0.0, 12.2, 12.2, 12.2], "RPBE": [-0.13, 0.0, 12.2, 12.2, 12.2], "log10_prefactor": 12.2}, {"step": "Al(CH3)* → Al* + CH3*", "rev-vdW-DF2": [0.32, 0.88, 2.7, 4.2, 5.3], "r²SCAN+rVV10": [0.33, 0.97, 1.7, 3.4, 4.7], "optB88-vdW": [0.43, 0.94, 2.0, 3.7, 4.9], "RPBE": [0.76, 1.21, -0.9, 1.3, 2.9], "bonds_at_the_saddle": "Al–C 2.45 Å", "log10_prefactor": 12.0}, {"step": "CH3* → CH2* + H*", "times": "2", "rev-vdW-DF2": [-0.27, 0.3, 10.8, 11.2, 11.5], "r²SCAN+rVV10": [-0.37, 0.31, 10.6, 11.1, 11.4], "optB88-vdW": [-0.24, 0.33, 10.4, 10.9, 11.2], "RPBE": [-0.24, 0.32, 10.6, 11.1, 11.4], "bonds_at_the_saddle": "C–H 1.59 Å", "log10_prefactor": 13.8}, {"step": "CH2* → CH* + H*", "times": "2", "rev-vdW-DF2": [-0.67, 0.2, 11.9, 12.1, 12.3], "r²SCAN+rVV10": [-0.82, 0.18, 12.1, 12.3, 12.4], "optB88-vdW": [-0.6, 0.26, 11.2, 11.5, 11.8], "RPBE": [-0.61, 0.24, 11.5, 11.7, 12.0], "bonds_at_the_saddle": "C–H 1.40 Å", "log10_prefactor": 13.9}, {"step": "CH* → C* + H*", "times": "2", "values": "as above"}, {"step": "2 C* → C2*", "times": "1/2", "rev-vdW-DF2": [0.73, 1.85, -7.6, -4.2, -1.8], "r²SCAN+rVV10": [0.88, 2.01, -9.4, -5.6, -3.0], "optB88-vdW": [0.63, 1.83, -7.5, -4.1, -1.7], "RPBE": [0.8, 2.12, -10.5, -6.5, -3.8], "bonds_at_the_saddle": "C–C 1.94 Å", "log10_prefactor": 12.0}, {"step": "C2* + C* → CCC*", "times": "1/2", "rev-vdW-DF2": [0.3, 1.3, -0.9, 1.5, 3.2], "r²SCAN+rVV10": [0.37, 1.39, -1.9, 0.7, 2.5], "optB88-vdW": [0.32, 1.32, -1.2, 1.3, 3.0], "RPBE": [0.2, 1.22, -0.1, 2.1, 3.7], "bonds_at_the_saddle": "C–C 1.98 Å", "log10_prefactor": 12.9}, {"step": "CCC* + C* → CCCC*", "times": "1/2", "values": "as above"}, {"step": "CCCC* + H* → CHCCC*", "times": "2", "rev-vdW-DF2": [0.07, 0.71, 5.9, 7.2, 8.1], "r²SCAN+rVV10": [0.16, 0.81, 4.8, 6.3, 7.4], "optB88-vdW": [0.04, 0.72, 5.8, 7.1, 8.0], "RPBE": [0.01, 0.7, 6.0, 7.3, 8.2], "bonds_at_the_saddle": "C–H 1.56 Å", "log10_prefactor": 13.4}, {"step": "CHCCC* + H* → CHCCCH*", "times": "2", "rev-vdW-DF2": [-0.15, 0.72, 5.5, 6.9, 7.8], "r²SCAN+rVV10": [0.03, 0.88, 3.7, 5.4, 6.6], "optB88-vdW": [-0.19, 0.75, 5.2, 6.6, 7.6], "RPBE": [-0.26, 0.66, 6.1, 7.3, 8.2], "bonds_at_the_saddle": "C–H 1.52 Å", "log10_prefactor": 13.2}, {"step": "CHCCCH* → CHCCCH(g)", "times": "2", "rev-vdW-DF2": [4.14, 4.14, -25.5, -17.8, -12.5], "r²SCAN+rVV10": [4.59, 4.59, -30.3, -21.8, -15.8], "optB88-vdW": [3.83, 3.83, -22.2, -15.1, -10.1], "RPBE": [2.97, 2.97, -13.1, -7.6, -3.7], "log10_prefactor": 18.6}, {"step": "2 H* → H2*", "times": "3/2", "values": "as above"}, {"step": "H2* → H2(g)", "times": "3/2", "values": "as above"}, {"step": "1/5 RuAl(s) + Al* → 1/5 RuAl6(s)", "reaction_energy_eV": {"rev-vdW-DF2": 0.69, "r²SCAN+rVV10": 0.67, "optB88-vdW": 0.72, "RPBE": 0.44}}]}]}, "competing_reactions": {"fastest_steps_of_each_reactant_and_ligand": {"Ru(acac)2(CO)2*": [{"step": "Ru(acac)2(CO)2* → Ru(CH3C(O)CHC(CH2)O)(acac)(CO)2* + H*", "values": "as above"}, {"step": "Ru(acac)2(CO)2* → Ru(acac)2(CO)* + CO*", "rev-vdW-DF2": [-1.42, 0.45, 8.2, 9.2, 9.9], "r²SCAN+rVV10": [-1.41, 0.51, 7.6, 8.7, 9.5], "optB88-vdW": [-1.36, 0.38, 9.0, 9.9, 10.5], "RPBE": [-1.05, 0.1, 11.9, 12.3, 12.5], "bonds_at_the_saddle": "Ru–C 2.77 Å", "log10_prefactor": 13.2}, {"step": "Ru(acac)2(CO)2* → Ru(acac)(CO)2* + acac*", "note": "Its top is the highest of several saddles.", "rev-vdW-DF2": [-1.62, 0.67, 6.0, 7.3, 8.2], "r²SCAN+rVV10": [-1.44, 0.8, 4.6, 6.2, 7.2], "optB88-vdW": [-1.52, 0.73, 5.3, 6.7, 7.7], "RPBE": [-1.4, 0.59, 6.9, 8.0, 8.8], "bonds_at_the_saddle": "Ru–O 2.59 Å", "log10_prefactor": 13.2}, {"step": "Ru(acac)2(CO)2* → Ru(acac)2(CO)2(g)", "rev-vdW-DF2": [3.11, 3.11, -11.7, -5.8, -1.6], "r²SCAN+rVV10": [3.69, 3.69, -17.9, -10.9, -6.0], "optB88-vdW": [3.01, 3.01, -10.6, -4.9, -0.9], "RPBE": [-0.2, 0.0, 13.0, 13.1, 13.1], "log10_prefactor": 21.6}], "AlH(CH3)2*": [{"step": "AlH(CH3)2* → Al(CH3)2* + H*", "values": "as above"}, {"step": "AlH(CH3)2* → AlH(CH3)* + CH3*", "rev-vdW-DF2": [-0.41, 0.06, 12.1, 12.2, 12.3], "r²SCAN+rVV10": [-0.47, 0.07, 12.0, 12.1, 12.2], "optB88-vdW": [-0.32, 0.07, 12.0, 12.1, 12.2], "RPBE": [-0.29, 0.07, 12.0, 12.1, 12.2], "bonds_at_the_saddle": "Al–C 2.26 Å", "log10_prefactor": 12.8}, {"step": "AlH(CH3)2* → AlH(CH3)2(g)", "rev-vdW-DF2": [2.81, 2.81, -11.5, -6.5, -3.0], "r²SCAN+rVV10": [3.19, 3.19, -15.6, -9.9, -5.8], "optB88-vdW": [2.68, 2.68, -10.1, -5.4, -2.0], "RPBE": [1.97, 1.97, -2.6, 0.9, 3.3], "log10_prefactor": 18.2}], "acac*": [{"step": "acac* → CH3C(O)CHC(CH2)O* + H*", "rev-vdW-DF2": [-0.18, 0.48, 8.9, 9.6, 10.1], "r²SCAN+rVV10": [-0.32, 0.3, 10.8, 11.2, 11.4], "optB88-vdW": [-0.11, 0.57, 7.9, 8.8, 9.4], "RPBE": [-0.02, 0.64, 7.1, 8.1, 8.8], "bonds_at_the_saddle": "C–H 1.52 Å", "log10_prefactor": 13.8}, {"step": "acac* → CH3CCHC(CH3)O* + O*", "rev-vdW-DF2": [-0.51, 0.51, 8.3, 9.1, 9.8], "r²SCAN+rVV10": [-0.71, 0.58, 7.5, 8.5, 9.2], "optB88-vdW": [-0.53, 0.45, 8.9, 9.6, 10.2], "RPBE": [-0.45, 0.55, 7.8, 8.8, 9.5], "bonds_at_the_saddle": "C–O 1.94 Å", "log10_prefactor": 13.6}, {"step": "acac* → CH3C(CH)O* + CH3CO*", "rev-vdW-DF2": [-0.35, 0.74, 6.1, 7.4, 8.3], "r²SCAN+rVV10": [-0.51, 0.77, 5.7, 7.1, 8.1], "optB88-vdW": [-0.3, 0.77, 5.8, 7.1, 8.1], "RPBE": [-0.47, 0.64, 7.1, 8.3, 9.1], "bonds_at_the_saddle": "C–C 1.81 Å", "log10_prefactor": 13.9}], "CO*": [{"step": "CO* → C* + O*", "rev-vdW-DF2": [-0.01, 1.72, -5.9, -2.8, -0.6], "r²SCAN+rVV10": [-0.24, 1.76, -6.2, -3.1, -0.8], "optB88-vdW": [0.01, 1.74, -6.1, -3.0, -0.8], "RPBE": [0.45, 2.13, -10.2, -6.3, -3.6], "bonds_at_the_saddle": "C–O 1.71 Å", "log10_prefactor": 12.4}, {"step": "CO* → CO(g)", "values": "as above"}], "CH3*": [{"step": "CH3* → CH2* + H*", "values": "as above"}, {"step": "CH3* → CH3(g)", "rev-vdW-DF2": [2.2, 2.2, -6.2, -2.2, 0.5], "r²SCAN+rVV10": [2.17, 2.17, -5.8, -1.9, 0.8], "optB88-vdW": [2.08, 2.08, -4.8, -1.1, 1.5], "RPBE": [1.58, 1.58, 0.4, 3.2, 5.2], "log10_prefactor": 17.1}]}, "the_precursor_alone": {"about": "One dose and purge of the precursor on the clean face at 400 °C, in rev-vdW-DF2's simulation.", "gases_given_off_less_taken_up_per_nm2": {"H2(g)": 15, "CO(g)": 13, "Ru(acac)2(CO)2(g)": -2.2, "CO2(g)": 0.11}, "left_on_each_nm2": {"CCCC*": 2.9, "C*": 1.2, "Al*": 0.15, "CCC*": 0.11}, "one_of_its_routes": "Ru(acac)2(CO)2(g) → Ru(s) + 3/2 CCCC* + 6 CO(g) + 7 H2(g)", "steps": [{"step": "Ru(acac)2(CO)2(g) → Ru(acac)2(CO)2*", "values": "as above"}, {"step": "Ru(acac)2(CO)2* → Ru(CH3C(O)CHC(CH2)O)(acac)(CO)2* + H*", "values": "as above"}, {"step": "Ru(CH3C(O)CHC(CH2)O)(acac)(CO)2* → Ru(acac)(CO)2* + CH3C(O)CHC(CH2)O*", "values": "as above"}, {"step": "Ru(acac)(CO)2* → Ru(acac)(CO)* + CO*", "values": "as above"}, {"step": "Ru(acac)(CO)* → Ru(acac)* + CO*", "values": "as above"}, {"step": "Ru(acac)* → Ru(CH3C(O)CHC(CH2)O)* + H*", "values": "as above"}, {"step": "Ru(CH3C(O)CHC(CH2)O)* → Ru* + CH3C(O)CHC(CH2)O*", "values": "as above"}, {"step": "CH3C(O)CHC(CH2)O* → CH2C(O)CHC(CH2)O* + H*", "times": "2", "values": "as above"}, {"step": "CH2C(O)CHC(CH2)O* → CH2C(O)CHC(CH)O* + H*", "times": "2", "values": "as above"}, {"step": "CH2C(O)CHC(CH)O* → CH2CCHC(CH)O* + O*", "times": "2", "values": "as above"}, {"step": "CH2CCHC(CH)O* → CH2CCHCO* + CH*", "times": "2", "values": "as above"}, {"step": "CH2CCHCO* → CHCCHCO* + H*", "times": "2", "values": "as above"}, {"step": "CHCCHCO* → CHCCH* + CO*", "times": "2", "values": "as above"}, {"step": "CHCCH* → CHCC* + H*", "times": "2", "values": "as above"}, {"step": "CHCC* → CCC* + H*", "times": "2", "values": "as above"}, {"step": "CCC* → C2* + C*", "times": "1/2", "values": "as above"}, {"step": "C2* → 2 C*", "times": "1/2", "values": "as above"}, {"step": "CH* → C* + H*", "times": "2", "values": "as above"}, {"step": "CCC* + C* → CCCC*", "times": "3/2", "values": "as above"}, {"step": "C* + O* → CO*", "times": "2", "values": "as above"}, {"step": "CO* → CO(g)", "times": "6", "values": "as above"}, {"step": "2 H* → H2*, with no saddle by assumption", "times": "7", "note": "Many starts of H2* fell apart as they relaxed on the learned potential PET-MAD, so the simulation lets it split and rejoin with no saddle, beside any path that has one. DFT didn't test that.", "reaction_energy_eV": {"rev-vdW-DF2": 0.52, "r²SCAN+rVV10": 0.66, "optB88-vdW": 0.5, "RPBE": 0.49}}, {"step": "H2* → H2(g)", "times": "7", "values": "as above"}, {"step": "Ru* → Ru(s)", "values": "as above"}]}, "by_thermodynamics": {"about": "Each reactant's most favourable overall reaction by itself or with the film, whatever its rate, among the calculated solids and this network's gases, by rev-vdW-DF2's free energy at 300 °C.", "Ru(acac)2(CO)2": {"reaction": "4 RuAl(s) + Ru(acac)2(CO)2(g) → 2 Al2O3(s) + 5 Ru(s) + 17/2 C(s) + 7/2 CH4(g)", "electronic energy, and free energy at 200, 300 and 400 °C with each gas at 1 bar, in eV": {"rev-vdW-DF2": [-18.55, -19.09, -19.15, -19.19], "r²SCAN+rVV10": [-19.54, -20.08, -20.14, -20.18], "optB88-vdW": [-19.44, -19.98, -20.04, -20.08], "RPBE": [-13.99, -14.53, -14.59, -14.63]}, "agreement": "The functionals agree on the sign at 300 °C, where they differ by up to 5.55 eV, or 30% of its mean size."}, "AlH(CH3)2": {"reaction": "2 RuAl(s) + AlH(CH3)2(g) → Ru2Al3(s) + 1/4 C(s) + 7/4 CH4(g)", "electronic energy, and free energy at 200, 300 and 400 °C with each gas at 1 bar, in eV": {"rev-vdW-DF2": [-2.38, -2.33, -2.35, -2.35], "r²SCAN+rVV10": [-2.65, -2.59, -2.61, -2.62], "optB88-vdW": [-2.22, -2.17, -2.18, -2.19], "RPBE": [-2.33, -2.28, -2.3, -2.3]}, "agreement": "The functionals agree on the sign at 300 °C, where they differ by up to 0.43 eV, or 18% of its mean size."}}, "decomposition_in_the_gas": {"method": "Single points in Gaussian bases in our DFT code, on PBE0-D3(BJ) structures, for the single steps that a search with the learned potential OrbMol-v2 found likeliest. Saddles have transition-state theory's rates, and bonds that break without one a ceiling, from rejoining at every collision. The rates are for 10 Pa of the vapour in 100 Pa of N2, and are forward ones alone, so less is lost where the products rejoin. Surfaces, chains and routes of several steps aren't counted, and can be far faster. Against 5 measured rates of silanes' and aluminium alkyls' eliminations at high pressure, the rates were off by a mean factor of 18.1 in ωB97M-V, 19.8 in PBE0-D3(BJ) and 86.0 in r²SCAN-D4. As free-energy barriers, in ωB97M-V, 8 differences between them of over 0.2 eV (0.68 on average) were 29% off, and 100% had the right sign. So ωB97M-V missed our pass mark (tenfold, with differences under 50% off and 85% right in sign). No transition metal's rate was checked, nor the slowing at low pressure. These rates aren't in the simulation.", "Ru(acac)2(CO)2": {"fastest_at_400_°C": "Ru(acac)2(CO)2 → Ru(acac)2(CO) + CO", "log10 of a ceiling on the calculated channels' forward rate per second at 200, 300 and 400 °C": {"ωB97M-V": [0.8, 3.8, 5.8], "PBE0-D3(BJ)": [-1.2, 2.2, 4.5], "r²SCAN-D4": [-3.8, 0.0, 2.6], "ωB97M(2)": [-1.1, 2.2, 4.6], "CCSD(T)": [-0.4, 2.8, 5.1]}}, "AlH(CH3)2": {"fastest_at_400_°C": "AlH(CH3)2 → AlH(CH3) + CH3", "log10 of a ceiling on the calculated channels' forward rate per second at 200, 300 and 400 °C": {"ωB97M-V": [-20.9, -14.0, -9.5], "PBE0-D3(BJ)": [-19.9, -12.5, -7.8], "r²SCAN-D4": [-18.8, -11.5, -6.9], "ωB97M(2)": [-21.1, -13.9, -9.3], "CCSD(T)": [-20.2, -13.2, -8.7]}, "notes_on_the_results": {"doubts": ["The splitting of Al2H2(CH3)4 or Al3H3(CH3)6 isn't counted as decomposition. In ωB97M-V, under 0.1% of the formula units in 10 Pa are single AlH(CH3)2 at 100 °C, and 99.9% at 400 °C. The total lacks their reactions with each other, and the oligomers' own channels."]}}}}, "simulated_growth": {"about": "Simulated every 25 °C. Growth is the metal's atoms a nm² in the last cycle, and counts from 0.15. It's unlimited, as in chemical vapour deposition, if it's over 30 or if a dose of the precursor by itself still deposits over a quarter as much after 200 to 1,900 s of it, on the shared steps, which lack any traps or routes that this cycle's add. That deposit may then still be changing, by tenfold or more. What one reactant deposits otherwise is named at about that share, and etching is a net loss of the metal. Such rates assume an endless supply of gas. Self-limited growth needn't be saturated, since the cycle may clear the residues that stop a reactant by itself. A window is where growth is self-limited, the metal's share of the deposit is within 9 at.% of the film's, the precursor doesn't go on depositing with its residues, and no foreign solid is named. One is named only if it's favoured at the end of every dose (in unlimited growth, of the precursor's), among the elements and the incomplete set of compounds, nearly all binary, that were calculated. The face also has to hold over one atom a nm² of each of its foreign elements, even if only in whole ligands, so a solid may be favoured within a window too. Of several, the one that gains most for each of its atoms is named, though another may be more stable. All four functionals put every checked deposition from a halide, a carbonyl or RuO4 too far uphill, by about half of its enthalpy's mean size, so a lack of growth, or etching, may be false even where they agree.", "doubt": "The precursor's carbon has no sink in the model's main runs, so any that stays shuts the face, and limits the growth by assumption. A lack of deposition by the precursor alone, or a window's upper end, is therefore no sign that it's stable. In the other limit, if its carbon can also become graphite with no barrier, which may be too easy, the precursor alone first goes on depositing at 450 °C in rev-vdW-DF2. Only bare C atoms and chains become graphite, so any other fragments can jam the face, and delay that by over 100 K. In r²SCAN+rVV10 the equations couldn't be integrated at some temperatures up to 400 °C, which count as giving no growth.", "rev-vdW-DF2": {"outcomes": {"50 to 75 °C": "no growth of RuAl, with solid C favoured", "100 °C": "no growth of RuAl, with solid C favoured; the co-reactant by itself, from the clean face, goes on depositing its own metal", "125 °C": "the cycles deposit an excess of the co-reactant's metal, with solid C favoured; the co-reactant by itself, from the clean face, goes on depositing its own metal", "150 °C": "no growth of RuAl, with solid C favoured; the co-reactant by itself, from the clean face, goes on depositing its own metal", "175 to 200 °C": "the cycles deposit an excess of the co-reactant's metal, with solid C favoured; the co-reactant by itself, from the clean face, goes on depositing its own metal", "225 °C": "the cycles deposit an excess of the co-reactant's metal, with solid C favoured", "250 to 275 °C": "no growth of RuAl, with solid C favoured", "300 °C": "no growth of RuAl, with solid C favoured; the co-reactant by itself, from the clean face, goes on depositing its own metal", "325 to 650 °C": "the cycles deposit an excess of the co-reactant's metal, with solid C favoured; the co-reactant by itself, from the clean face, goes on depositing its own metal"}, "°C": [100, 150, 200, 250, 300, 350, 400], "Ru in a cycle": [0, 0, 0, 0, 0, 0, 0], "Al in a cycle": [0.42, 0.73, 15, 0.82, 0.85, 12, 86], "Ru from the precursor alone, with no sink for its carbon": [0, 0, 0.0056, 0, 0.0059, 0.012, 0], "Ru from the precursor alone, if its residues can form solids, and its carbon graphite, with no barrier": [0, 0, 0.018, 0, 0, 0, 0], "atoms from AlH(CH3)2 alone, in one dose after a long exposure of the clean face": [0.39, 0.73, 1.8, 0.084, 0.51, 7.6, 69], "still_changing_in_the_last_cycle": "75, 125 and 200 to 275 °C", "C left in broken ligands by its first dose": [10, 8.5, 7.5, 7.8, 12, 10, 13], "at_300_°C_where_the_cycles_give_no_growth": {"left_on_each_nm2": {"Al*": 14, "Al(CH3)*": 7.9, "CCCHCC*": 3.5}}}, "r²SCAN+rVV10": {"outcomes": {"50 to 150 °C": "no growth of RuAl, with solid C favoured", "175 °C": "no growth of RuAl, with solid C favoured; the co-reactant by itself, from the clean face, goes on depositing its own metal", "200 °C": "the cycles deposit an excess of the co-reactant's metal, with solid C favoured; the co-reactant by itself, from the clean face, goes on depositing its own metal", "225 to 250 °C": "the equations couldn't be integrated", "275 to 300 °C": "no growth of RuAl, with solid C favoured", "325 °C": "no growth of RuAl, with solid C favoured; the co-reactant by itself, from the clean face, goes on depositing its own metal", "350 to 650 °C": "the cycles deposit an excess of the co-reactant's metal, with solid C favoured; the co-reactant by itself, from the clean face, goes on depositing its own metal"}, "°C": [100, 150, 200, 300, 350, 400], "Ru in a cycle": [0, 0, 0, 0, 0, 0], "Al in a cycle": [0, 0.052, 1.4, 0.41, 2.9, 33], "Ru from the precursor alone, with no sink for its carbon": [0, 0, 0, 0, 0, 0], "Ru from the precursor alone, if its residues can form solids, and its carbon graphite, with no barrier": [0, 0, 0, 0, 0, 0], "atoms from AlH(CH3)2 alone, in one dose after a long exposure of the clean face": [0, 0.034, 1.2, 0.15, 2.1, 22], "still_changing_in_the_last_cycle": "150 and 275 to 325 °C", "C left in broken ligands by its first dose": [11, 9.8, 7.7, 9.8, 12, 11], "at_325_°C_where_the_cycles_give_no_growth": {"left_on_each_nm2": {"Al*": 14, "Al(CH3)*": 9.5, "CCCHCC*": 3.4, "AlH(CH3)*": 0.22}}}, "optB88-vdW": {"outcomes": {"50 to 75 °C": "no growth of RuAl, with solid C favoured", "100 °C": "no growth of RuAl, with solid C favoured; the co-reactant by itself, from the clean face, goes on depositing its own metal", "125 °C": "no growth of RuAl, with solid C favoured", "150 °C": "no growth of RuAl, with solid C favoured; the co-reactant by itself, from the clean face, goes on depositing its own metal", "175 to 200 °C": "the cycles deposit an excess of the co-reactant's metal, with solid C favoured; the co-reactant by itself, from the clean face, goes on depositing its own metal", "225 °C": "the cycles deposit an excess of the co-reactant's metal, with solid C favoured", "250 to 275 °C": "no growth of RuAl, with solid C favoured", "300 °C": "no growth of RuAl, with solid C favoured; the co-reactant by itself, from the clean face, goes on depositing its own metal", "325 to 650 °C": "the cycles deposit an excess of the co-reactant's metal, with solid C favoured; the co-reactant by itself, from the clean face, goes on depositing its own metal"}, "°C": [100, 150, 200, 250, 300, 350, 400], "Ru in a cycle": [0, 0, 0, 0, 0, 0, 0], "Al in a cycle": [0.21, 0.35, 7.8, 0.46, 0.4, 5.3, 52], "Ru from the precursor alone, with no sink for its carbon": [0, 0, 0, 0, 0, 0, 0], "Ru from the precursor alone, if its residues can form solids, and its carbon graphite, with no barrier": [0, 0, 0.018, 0, 0, 0, 0], "atoms from AlH(CH3)2 alone, in one dose after a long exposure of the clean face": [0.19, 0.33, 1.2, 0.038, 0.2, 3.5, 38], "still_changing_in_the_last_cycle": "125 and 200 to 300 °C", "C left in broken ligands by its first dose": [9.7, 8.3, 8.0, 9.1, 12, 10, 12], "at_300_°C_where_the_cycles_give_no_growth": {"left_on_each_nm2": {"Al*": 14, "Al(CH3)*": 7.9, "CCCHCC*": 3.5}}}, "RPBE": {"outcomes": {"50 to 150 °C": "no growth of RuAl, with solid C favoured", "175 °C": "no growth of RuAl, with solid C favoured; the co-reactant by itself, from the clean face, goes on depositing its own metal", "200 to 300 °C": "no growth of RuAl, with solid C favoured", "325 °C": "no growth of RuAl, with solid C favoured; the co-reactant by itself, from the clean face, goes on depositing its own metal", "350 to 650 °C": "the cycles deposit an excess of the co-reactant's metal, with solid C favoured; the co-reactant by itself, from the clean face, goes on depositing its own metal"}, "°C": [100, 150, 200, 250, 300, 350, 400], "Ru in a cycle": [0, 0, 0, 0, 0, 0, 0], "Al in a cycle": [0, 0.17, 0.64, 0.017, 0.11, 3.2, 43], "Ru from the precursor alone, with no sink for its carbon": [0, 0, 0, 0, 0, 0, 0], "Ru from the precursor alone, if its residues can form solids, and its carbon graphite, with no barrier": [0, 0, 0, 0, 0, 0, 0], "atoms from AlH(CH3)2 alone, in one dose after a long exposure of the clean face": [0, 0.12, 0.027, 0.017, 0.059, 1.7, 37], "still_changing_in_the_last_cycle": "125 to 275 °C", "C left in broken ligands by its first dose": [0, 0, 0, 0, 0, 0, 0], "at_325_°C_where_the_cycles_give_no_growth": {"left_on_each_nm2": {"Al*": 14, "Al(CH3)*": 7.9, "CCCHCC*": 3.3, "CCCC*": 0.21}}}, "rev-vdW-DF2, if every adsorbate crowds every other": {"50 to 150 °C": "no growth of RuAl, with solid Al2O3 favoured", "175 to 275 °C": "no growth of RuAl, with solid C favoured", "300 °C": "no growth of RuAl, with solid C favoured; the co-reactant by itself, from the clean face, goes on depositing its own metal", "325 to 400 °C": "the cycles deposit an excess of the co-reactant's metal, with solid C favoured; the co-reactant by itself, from the clean face, goes on depositing its own metal", "425 to 550 °C": "the cycles deposit an excess of the co-reactant's metal; the co-reactant by itself, from the clean face, goes on depositing its own metal", "575 to 650 °C": "the cycles deposit an excess of the co-reactant's metal, with solid C favoured; the co-reactant by itself, from the clean face, goes on depositing its own metal"}}, "one_simulated_cycle": {"about": "Cycle 10 of rev-vdW-DF2's simulation at 400 °C, on each nm². Only the largest amounts are given.", "doses": [{"dose": "Ru(acac)2(CO)2", "gases_given_off_less_taken_up": {"H2(g)": 0.034, "CHCCCH(g)": 0.0098}, "left_after_its_purge": {"Al*": 14, "Al(CH3)*": 7.9, "CCCHCC*": 3.3, "CCCC*": 0.16}, "change_in_solids": {}}, {"dose": "AlH(CH3)2", "gases_given_off_less_taken_up": {"H2(g)": 120, "CH3(g)": 110, "AlH(CH3)2(g)": -86, "CHCCCH(g)": 11, "C2H2(g)": 9.7, "CH4(g)": 0.99}, "left_after_its_purge": {"Al*": 14, "Al(CH3)*": 7.9, "CCCHCC*": 3.4, "CCCC*": 0.054}, "change_in_solids": {"Al(s)": 86}}]}, "simulated_window_up_to_400_°C": {"rev-vdW-DF2": "none", "r²SCAN+rVV10": "none", "optB88-vdW": "none", "RPBE": "none", "agreement": "No functional has one.", "rev-vdW-DF2, if every adsorbate crowds every other": "none"}}